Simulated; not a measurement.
{"formula": "VMnRuRh", "space_group": "F-43m", "property": "Bader charges", "method": {"name": "r²SCAN, with Bader's analysis of the density", "program": "our DFT code", "known_error": "In our tests on over 100 crystals, our DFT code's and VASP's mean charges of an element differed by 0.01 e in the median, and by about 0.3 e at most, in perchlorates, where our DFT code's match a calculation with all the electrons."}, "notes": ["A Bader charge is not an oxidation state: in a salt it's usually smaller, and in an alloy it also counts how the atoms share the space.", "Our own script averages the atoms' charges, and gives any maximum of the density on a bond between two like atoms of a non-metal or metalloid to those atoms.", "Electrons between the atoms, as in an electride, count as an atom's unless the density has a maximum there.", "The remaining notes are on the crystal's structure and ground state.", "r²SCAN can give a metal moments that are too large, or that the real one lacks, and can choose the wrong order."], "values": {"mean_charges_e": {"V": 1.2, "Mn": 0.71, "Ru": -0.89, "Rh": -1.03}, "mean_basin_volumes_Å3": {"V": 9.4, "Mn": 10.2, "Ru": 17.5, "Rh": 17.4}}, "structure": {"cell": {"a": 6.017}, "sites": [["V", "4a", 0, 0, 0], ["Mn", "4b", 0.5, 0.5, 0.5], ["Ru", "4c", 0.25, 0.25, 0.25], ["Rh", "4d", 0.75, 0.75, 0.75]], "relaxed_in": "r²SCAN", "starting_structure": "a calculated one from the Alexandria database"}, "ground_state": {"method": "r²SCAN", "program": "our DFT code", "energy_above_hull_meV_per_atom": 40, "magnetic_order": "ferromagnetic"}, "run_times": {"this_property": ["Our DFT code, r²SCAN single point with Bader charges (4 atoms, 16×16×16 k-mesh, spin-polarised): 64 s on 4 vCPUs (AMD EPYC)."]}}